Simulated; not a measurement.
{"formula": "K2NiCl5", "space_group": "I4mm", "property": "orbital make-up of the electronic states", "method": {"name": "r²SCAN+U+rVV10 (U = 2.4 eV on Ni), with Löwdin's projections of the states", "program": "our DFT code", "known_error": "In our tests on eleven compounds of Cr to Ni, VASP's U, which acts on other orbitals than our DFT code's, gave the d states 1 to 9 points more of the valence edge, in one made the lowest empty state another band's, and moved the d states' centre up by up to 0.4 eV and the anion's p down by up to 0.6 in the five where those were compared, while another choice of orbitals often changes a share by 10 to 60% of itself."}, "notes": ["Our DFT code projects the states on free atoms' orbitals, made orthogonal by Löwdin's method, and our own script averages over energy, so counts and shares are approximate.", "A shell's centre is the mean energy of the middle 80% of its filled states, over all its element's atoms, and its marks are the means around their 10% and 90% points. Its count includes its share of the bonds, so a formally empty shell has one too.", "Energies are from the valence-band top, and states are counted down to −12 eV, or −17 for K 3p and Cl 3p. A shell may have gaps between its marks, so its centre is a mean and needn't be a level. Weight in a distant band can pull a mark far out, and the centre too.", "The U lowers the filled states of the shell that it acts on and raises the empty ones, so these figures depend on its size.", "The shares of the highest filled and the lowest empty state are means over any states that are degenerate with them. Those within 0.3 eV can differ, since a flatter band nearby can outweigh that state.", "The rest of the states lies in shells that aren't named, such as most elements' outer s, or in no orbital, as between the atoms. Most metals' empty p shells aren't projected on, so their neighbours' counts and shares take in part of that weight.", "The remaining notes are on the crystal's structure and ground state.", "In our tests on five chlorides and bromides, the gap in r²SCAN with a U was up to 1.5 eV too narrow.", "r²SCAN+U+rVV10 can choose the wrong magnetic order, or give one to a crystal that really has none."], "caution": "The crystal's structure or ground state is in some doubt; see the notes after the results.", "values": {"filled_shells": {"K 3p": {"electrons_per_atom": 6.0, "centre_eV": -11.88, "lower_mark_eV": -11.9, "upper_mark_eV": -11.8}, "Ni 3d": {"electrons_per_atom": 8.3, "centre_eV": -3.42, "lower_mark_eV": -4.8, "upper_mark_eV": -1.3}, "Cl 3p": {"electrons_per_atom": 5.5, "centre_eV": -1.9, "lower_mark_eV": -3.9, "upper_mark_eV": -0.5}}, "shares_within_0.3_eV_of_the_valence_band_top_percent": {"Cl 3p": 93, "Ni 3d": 5, "the rest": 1}, "shares_within_0.3_eV_of_the_conduction_band_bottom_percent": {"Cl 3p": 76, "Ni 3d": 22, "the rest": 1}, "shares_of_the_highest_filled_state_percent": {"Cl 3p": 92, "Ni 3d": 7, "the rest": 1}, "shares_of_the_lowest_empty_state_percent": {"Cl 3p": 75, "Ni 3d": 23, "the rest": 2}, "other_spins_edge_below_the_valence_band_top_eV": 0.13, "other_spins_edge_above_the_conduction_band_bottom_eV": 1.47, "top_and_bottom_have_opposite_spins": false}, "structure": {"cell": {"a": 6.984, "c": 8.663}, "sites": [["K", "4b", 0, 0.5, 0], ["Ni", "2a", 0, 0, 0.2201], ["Cl", "2a", 0, 0, 0.9573], ["Cl", "8c", 0.2243, 0.2243, 0.254]], "relaxed_in": "r²SCAN+U+rVV10 (U = 2.4 eV on Ni)", "starting_structure": "a calculated one from the Alexandria database"}, "ground_state": {"method": "r²SCAN+U+rVV10", "program": "our DFT code", "energy_above_hull_meV_per_atom": 88, "magnetic_order": "ferromagnetic"}, "notes_on_the_results": {"notes": ["The highest energy at which K 3p holds most of the states is −11.76 eV, and the next band begins 6.50 eV above that.", "The remaining notes are on the crystal's structure and ground state.", "Another structure of this formula, one from Alexandria in space group P4/mmm, lies 10 meV per atom below the crystal.", "The electrons with a U may settle in several states, and this is the lowest that a search found in this cell."]}, "run_times": {"this_property": ["Our DFT code, r²SCAN+U+rVV10 single point with density of states (8 atoms, 6×6×6 k-mesh, 11×11×11 k-mesh for the density of states, spin-polarised): 53 s on 16 vCPUs (Intel Xeon)."]}}